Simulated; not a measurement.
{"formula": "PtSnS4", "space_group": "P2/m", "property": "one free layer's structure and bands, and the energy to peel it off the crystal", "method": {"name": "r²SCAN+rVV10, with HSE06 for the gap that is marked so", "program": "dft", "known_error": "In our tests its exfoliation energies lay within the wide scatter of measurements for three crystals and 35% under the one measurement for a fourth, the gaps of 11 monolayers were on average a fifth narrower than tunnelling spectra give on a substrate (which itself narrows them), and the ionisation energies of three dichalcogenides were within 0.15 eV of the usual values on a substrate, so that with the narrow gaps their affinities came out 0.4 to 0.6 eV too large, while wide-gap BN's ionisation energy was 1.5 eV too small. Those tests were all without HSE06."}, "notes": ["Here k is in the reciprocal vectors of the layer's cell.", "The layer's other figures leave out spin–orbit coupling.", "The shortest contact between the crystal's layers is S–S.", "The layer was relaxed with about 14 Å of vacuum between its images, keeping its symmetry, and wasn't tested for distortions or unstable vibrations. Its cell is converged to about 0.3% by its stress, with any steps made between relaxations in fixed cells.", "The space group and the ground state are the bulk crystal's, as are the sizes of the errors in the later notes, though their warnings about the method hold for the layer too.", "The remaining notes are on the crystal's structure and ground state.", "The gap in r²SCAN+rVV10 is typically 20 to 30% too narrow, by our tests."], "caution": "Some of these results are doubtful; see the notes after them.", "values": {"exfoliation_energy_meV_per_Å2": 19.0, "exfoliation_energy_meV_per_atom": 71, "exfoliation_energy_from_a_better_stacking_meV_per_Å2": 20.0, "layer_band_gap_eV": 1.45, "layer_gap_is_direct": false, "layer_least_direct_gap_eV": 1.98, "layer_valence_top_at": "Γ", "layer_conduction_bottom_at": "a point near k = (0.25, 0.26)", "layer_band_gap_hse06_eV": 2.13, "layer_band_gap_with_spin_orbit_eV": 1.49, "layer_ionisation_energy_eV": 6.4, "layer_electron_affinity_eV": 4.96, "layer_magnetic_order": "none", "layer_thickness_between_outermost_nuclei_Å": 2.81, "layer_strain_when_freed_percent": {"least": -0.5, "greatest": -0.3}, "layer_spacing_in_the_crystal_Å": 5.59, "shortest_contact_between_layers_Å": 3.48}, "structure": {"free_layer": {"layer_group_in_its_standard_setting": "p2/m11", "cell": {"a": 3.593, "b": 6.206, "gamma": 90.0}, "columns": ["element", "x", "y", "height_Å"], "atoms": [["Pt", 0.0, 0.0, 0.0], ["Sn", 0.5, 0.5, 0.0], ["S", 0.0, 0.6871, -1.403], ["S", 0.5, 0.1468, -1.304], ["S", 0.5, 0.8532, 1.304], ["S", 0.0, 0.3129, 1.403]], "relaxed_in": "r²SCAN+rVV10"}, "bulk_crystal": {"cell": {"a": 6.223, "b": 3.61, "c": 5.586, "beta": 90.84}, "sites": [["Pt", "1a", 0, 0, 0], ["Sn", "1e", 0.5, 0.5, 0], ["S", "2m", 0.3162, 0, 0.2512], ["S", "2n", 0.1447, 0.5, 0.7693]], "relaxed_in": "r²SCAN+rVV10", "starting_structure": "a calculated one from the Open Quantum Materials Database"}}, "ground_state": {"method": "r²SCAN+rVV10", "program": "dft", "energy_above_hull_meV_per_atom": 7, "magnetic_order": "none"}, "notes_on_the_results": {"notes": ["By an estimate from runs of rigid layers, the crystal would gain 1.0 meV/Å² by sliding its layers to another stacking.", "Where the edges lie is less sure than the gap, since other valleys may come close.", "In HSE06, by the DFT code, at the same positions and without spin–orbit coupling, the layer's gap is 2.13 eV, indirect by 0.52 eV. The crystal's gap in HSE06 is 1.78 eV.", "In the DFT code's r²SCAN+rVV10, the layer's gap is 1.49 eV with spin–orbit coupling and 1.45 eV without.", "The remaining notes are on the crystal's structure and ground state.", "The crystal's relaxation moved far from the starting structure."]}, "run_times": {"this_property": ["r²SCAN+rVV10 single point, 12 runs (6 atoms): from 4 s (140 k-points) to 11 s (28 k-points, cell with vacuum) on 4 vCPUs (AMD EPYC), summing to 81 s.", "r²SCAN+rVV10 relaxation in a fixed cell, 4 runs (6 atoms, 28 k-points, cell with vacuum, 4 steps): 6 to 16 s each on 4 vCPUs (AMD EPYC), summing to 46 s.", "r²SCAN+rVV10 single point with band energies, 2 runs (6 atoms, bands at 67 k-points, cell with vacuum): 8 s (24 k-points) and 10 s (28 k-points) on 16 vCPUs (AMD EPYC).", "r²SCAN+rVV10 single point with band energies, 4 runs (6 atoms, cell with vacuum): from 7 s (24 k-points, bands at 15 k-points) to 14 s (24 k-points, bands at 26 k-points) on 4 vCPUs (AMD EPYC), summing to 46 s.", "HSE06 single point with band energies (6 atoms, 70 k-points, bands at 7 k-points): 23 s on 32 vCPUs (AMD EPYC).", "HSE06 single point with band energies (6 atoms, 128 k-points, bands at 4 k-points): 14 s on 16 vCPUs (AMD EPYC).", "r²SCAN+rVV10+SOC single point with band energies (6 atoms, 18 k-points, bands at 14 k-points): 8 s on 16 vCPUs (AMD EPYC).", "Together these used 34 vCPU-minutes."]}}